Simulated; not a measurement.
{"formula": "Ba3Sr9Al4O16F4", "space_group": "P422", "property": "Bader charges", "method": {"name": "r²SCAN, with Bader's analysis of the density", "program": "our DFT code", "known_error": "In our tests on over 100 crystals, our DFT code's and VASP's mean charges of an element differed by 0.01 e in the median, and by about 0.3 e at most, in perchlorates, where our DFT code's match a calculation with all the electrons."}, "notes": ["Sites are numbered by element in the order of the structure's list, and are given only where an element's atoms differ by 0.05 e or more.", "A Bader charge is not an oxidation state: in a salt it's usually smaller, and in an alloy it also counts how the atoms share the space.", "Our own script averages the atoms' charges, and gives any maximum of the density on a bond between two like atoms of a non-metal or metalloid to those atoms.", "The remaining notes are on the crystal's structure and ground state.", "The gap in r²SCAN is typically 20 to 30% too narrow, by our tests."], "values": {"mean_charges_e": {"Ba": 1.57, "Sr": 1.6, "Al": 2.53, "O": -1.61, "F": -0.86}, "charges_of_unlike_sites_e": {"Sr1": 1.65, "Sr2": 1.6}, "mean_basin_volumes_Å3": {"Ba": 22.6, "Sr": 15.7, "Al": 3.6, "O": 15.8, "F": 12.8}}, "structure": {"cell": {"a": 6.868, "c": 11.187}, "sites": [["Ba", "1a", 0, 0, 0], ["Ba", "1b", 0, 0, 0.5], ["Ba", "1c", 0.5, 0.5, 0], ["Sr", "1d", 0.5, 0.5, 0.5], ["Sr", "8p", 0.1694, 0.3322, 0.2512], ["Al", "2e", 0.5, 0, 0], ["Al", "2f", 0.5, 0, 0.5], ["O", "8p", 0.1396, 0.3616, 0.8963], ["O", "8p", 0.1429, 0.3633, 0.6024], ["F", "2g", 0, 0, 0.2515], ["F", "2h", 0.5, 0.5, 0.2567]], "relaxed_in": "r²SCAN", "starting_structure": "a calculated one from the Materials Project"}, "ground_state": {"method": "r²SCAN", "program": "our DFT code", "energy_above_hull_meV_per_atom": 0, "magnetic_order": "none"}, "run_times": {"this_property": ["Our DFT code, r²SCAN single point with Bader charges (36 atoms, 72 k-points): 27 s on 16 vCPUs (AMD EPYC)."]}}